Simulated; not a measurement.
{"material": "amorphous SiO₂/largely crystalline HfO₂ with an oxide layer of 50% Ge and 50% Lu", "family": "dipole layers between amorphous silica and largely crystalline hafnia", "design": {"dopant": "Ge", "codopant": "Lu", "share": 50}, "added_cations_1e14_per_cm2": {"Ge": 3.63, "Lu": 3.63}, "method": "Learned potentials made this structure. NEP89 quenched the two films, and PET-MAD relaxed them, and then, with every mass set to 25 u, melted the middle of the stack at 5000 K, held it at 3200 K for 4.5 ps, cooled it to 1400 K in 9 ps and then to 100 K, and relaxed it. r²SCAN at 500 eV (PAW, Γ point, dipole correction) then relaxed it for up to 12 steps, towards 0.12 eV/Å. Atoms tagged 0 stayed where the potentials put them, and those tagged 2 moved as one body. The undoped stacks' and crystalline oxides' values were calculated beforehand in the DFT code, with the same PAW files. A threshold shift is the vacuum step of a blank, which is the same stack with a layer of HfO₂, less this stack's.", "check_against_measurements": "This method missed its check: for six elements, differences between mean shifts were 0.32 V off, where 0.25 was allowed and predicting no change gives 0.44. That supports a large change's direction, and not its size. The other quantities are unchecked. No measured shift was compared for Ge. No measured shift was compared for Lu.", "limits": "There is no silicon channel, gate metal or fixed charge, and the layer was put at the interface by hand. The potentials have no explicit long-range electrostatics. PET-MAD's energies favour large dipoles more than r²SCAN's do, so it probably exaggerates differences between layers. The slab's free faces can set its gap. The melt's height is fixed by an assumed volume for each oxide, which the added thickness mostly repeats.", "note": "This is one small glass. Its step scatters from glass to glass by 0.6 to 1.2 V, depending on the layer, so only the mean of many is a prediction. A state's shares are as the DFT code divides it among the atoms, and another division would give other shares.", "zero_of_the_shifts": "The blank only adds HfO₂ to HfO₂, which should shift nothing, yet its vacuum step lies 0.26 ± 0.05 V from that of the stack with no layer, for an unknown cause. So the zero of these shifts is unsure by about that much, and those from the blank were mostly more negative than the measured ones. This layer's mean shift is negative from the blank and positive from the stack with no layer, so the calculation doesn't show which way it moves a threshold.", "threshold_shift_of_all_cells_V": {"mean": -0.124, "standard_error": 0.075, "cells": 124, "mean_from_the_stack_with_no_layer": 0.142}, "r2SCAN": {"vacuum_step_hafnia_less_silica_eV": -1.826, "slab_gap_eV": 3.806, "highest_filled_state_shares": {"O": 0.91, "Si": 0.03, "Hf": 0.0, "Lu": 0.05, "Ge": 0.0}, "lowest_empty_state_shares": {"O": 0.4, "Si": 0.0, "Hf": 0.58, "Lu": 0.01, "Ge": 0.01}, "threshold_shift_V": -0.035, "largest_force_left_eV_per_angstrom": 0.368, "dopants": {"Ge": {"effective_coordination_number": 3.92, "oxygen_bond_angstrom": 1.754, "share_of_its_oxygens_on_Si": 0.2, "share_of_its_oxygens_on_Hf": 0.53}, "Lu": {"effective_coordination_number": 5.01, "oxygen_bond_angstrom": 2.196, "share_of_its_oxygens_on_Si": 0.29, "share_of_its_oxygens_on_Hf": 0.57}}, "Si_O_Si_bridges": 43, "oxygens_on_one_Si": 10, "O_O_bonds": 0}, "structure_from_the_learned_potentials": {"cell_angstrom": [10.5, 10.5, 29.0], "elements": "O O O O Si O Si O O O O O Si O O Si Si Si O Si Si O O O Si O Si O O Si O O O Si O O O O O Si Si O O Si O O O O O Si Si O O O O O O Si Si O Si O O O Si Si O O Si O O Si O Hf Hf O O O O O O O O O O O O Hf O O Hf Hf O O O Hf Hf O O Hf O Hf Hf O Hf Hf Hf Hf O O Hf O Hf O O O O O O O O O O Hf O O O O Hf Hf Hf Hf O O O O Hf O Hf O O Hf O O O O O O Lu Lu Ge O Lu O O O O Ge O Ge O O Lu O Ge O", "tags": "0100111100100001010001101111000100100000111011001000101111110001101011012121122222111221122212221112111211211122221211112111212221121222222121111111111111111111111111", "positions_angstrom": [[7.958, 3.794, 7.593], [6.332, 8.804, 10.001], [5.118, 6.359, 5.293], [9.864, 5.05, 6.042], [2.873, 9.736, 9.498], [0.708, 2.8, 9.605], [2.785, 4.626, 11.043], [5.118, 9.77, 12.097], [9.252, 0.925, 7.744], [0.346, 1.408, 5.611], [4.079, 3.956, 11.932], [6.62, 9.999, 7.607], [1.799, 3.466, 8.555], [5.679, 4.941, 7.382], [5.818, 0.955, 5.434], [1.143, 9.117, 13.736], [1.825, 1.175, 6.289], [6.514, 9.061, 11.617], [1.164, 7.209, 6.5], [4.845, 2.131, 5.984], [5.746, 4.946, 5.749], [6.562, 3.379, 9.603], [8.702, 2.976, 11.183], [1.703, 10.051, 6.294], [0.783, 1.371, 10.373], [10.064, 4.222, 20.046], [7.54, 6.266, 11.696], [6.437, 5.082, 11.559], [5.318, 7.782, 7.622], [0.31, 5.913, 7.074], [3.46, 8.271, 5.948], [1.589, 4.037, 11.898], [8.858, 8.914, 8.773], [5.643, 9.071, 8.556], [2.764, 8.76, 10.778], [2.117, 8.838, 8.373], [7.311, 4.863, 5.284], [4.976, 3.59, 5.232], [1.847, 2.175, 7.577], [2.095, 8.552, 6.774], [9.463, 7.484, 9.404], [10.121, 9.668, 13.609], [6.204, 2.299, 11.701], [9.296, 1.217, 6.115], [1.604, 8.692, 15.215], [3.002, 3.99, 9.53], [4.357, 10.012, 8.874], [9.771, 6.56, 8.099], [8.371, 6.698, 10.357], [6.4, 3.652, 8.066], [5.002, 7.804, 6.022], [8.697, 2.614, 5.539], [0.344, 7.596, 10.279], [8.28, 0.032, 5.565], [10.173, 0.26, 10.034], [7.654, 0.895, 9.784], [2.623, 6.231, 10.963], [8.891, 0.068, 9.066], [7.391, 2.322, 10.554], [1.331, 7.852, 12.713], [6.719, 10.214, 5.97], [3.318, 1.574, 5.711], [5.481, 2.404, 7.495], [0.722, 1.625, 11.978], [8.588, 10.327, 13.528], [8.514, 4.124, 6.096], [2.234, 0.661, 9.967], [6.064, 8.851, 5.345], [5.719, 3.777, 12.213], [7.849, 9.88, 12.082], [1.253, 4.799, 7.806], [1.718, 7.576, 11.167], [6.317, 2.392, 21.944], [6.039, 2.452, 18.793], [7.782, 2.389, 23.336], [7.96, 7.268, 19.182], [10.013, 9.339, 17.81], [1.064, 5.892, 21.947], [1.064, 9.396, 21.944], [1.066, 2.395, 21.953], [9.04, 9.405, 21.746], [3.828, 7.646, 23.703], [4.91, 0.943, 20.106], [8.767, 1.416, 13.674], [2.792, 5.876, 15.469], [6.634, 4.138, 23.766], [3.791, 9.406, 21.747], [9.069, 2.154, 19.543], [2.961, 6.084, 18.138], [3.826, 4.144, 23.713], [5.204, 7.64, 22.237], [7.786, 5.889, 23.335], [6.626, 6.075, 15.124], [1.389, 7.645, 23.756], [9.042, 2.393, 21.754], [5.198, 0.642, 22.236], [4.037, 5.575, 19.655], [10.295, 0.673, 20.1], [0.198, 7.669, 20.104], [10.448, 0.645, 22.238], [7.503, 3.718, 19.583], [2.472, 7.607, 16.657], [0.673, 9.438, 19.344], [6.639, 7.64, 23.762], [6.118, 7.682, 18.396], [3.945, 9.674, 19.56], [7.786, 9.394, 23.332], [3.173, 2.335, 19.764], [7.536, 9.753, 14.63], [2.342, 0.487, 19.685], [2.536, 5.892, 23.332], [6.313, 9.391, 21.947], [2.535, 2.393, 23.341], [9.074, 4.144, 23.71], [2.468, 8.848, 18.38], [1.382, 0.642, 23.765], [7.466, 1.164, 19.146], [0.695, 6.914, 17.3], [9.327, 2.638, 17.605], [4.686, 7.612, 16.749], [9.073, 0.642, 23.711], [7.358, 8.274, 16.921], [4.792, 7.651, 20.056], [6.088, 9.515, 15.97], [6.631, 0.642, 23.762], [8.957, 5.358, 17.756], [3.824, 0.645, 23.709], [1.386, 4.146, 23.768], [10.451, 7.645, 22.234], [8.402, 5.422, 19.807], [5.424, 2.46, 15.227], [10.45, 4.142, 22.242], [5.658, 5.702, 18.353], [9.041, 5.895, 21.75], [9.078, 7.646, 23.703], [3.794, 5.89, 21.75], [2.535, 9.397, 23.331], [3.791, 2.397, 21.755], [5.198, 4.138, 22.241], [2.435, 4.213, 19.868], [6.315, 5.888, 21.951], [9.267, 7.595, 17.278], [5.377, 9.566, 18.201], [5.972, 0.936, 16.316], [3.904, 3.618, 15.662], [1.373, 3.27, 14.41], [4.507, 9.208, 14.786], [4.294, 1.409, 13.833], [0.983, 5.212, 18.588], [9.775, 3.044, 12.937], [8.251, 5.934, 14.607], [4.997, 3.829, 20.13], [2.468, 2.362, 12.922], [6.708, 7.559, 12.223], [8.865, 4.269, 15.106], [4.16, 2.419, 18.086], [6.68, 3.495, 16.828], [8.466, 3.877, 16.789], [8.586, 5.741, 12.87], [2.178, 4.202, 15.663], [9.278, 7.097, 15.34], [2.312, 10.284, 13.24], [4.982, 5.567, 16.244], [6.029, 3.69, 13.796], [4.088, 10.169, 13.45], [1.341, 3.863, 17.104]]}, "structure_after_r2SCAN": {"cell_angstrom": [10.5, 10.5, 29.0], "elements": "O O O O Si O Si O O O O O Si O O Si Si Si O Si Si O O O Si O Si O O Si O O O Si O O O O O Si Si O O Si O O O O O Si Si O O O O O O Si Si O Si O O O Si Si O O Si O O Si O Hf Hf O O O O O O O O O O O O Hf O O Hf Hf O O O Hf Hf O O Hf O Hf Hf O Hf Hf Hf Hf O O Hf O Hf O O O O O O O O O O Hf O O O O Hf Hf Hf Hf O O O O Hf O Hf O O Hf O O O O O O Lu Lu Ge O Lu O O O O Ge O Ge O O Lu O Ge O", "tags": "0100111100100001010001101111000100100000111011001000101111110001101011012121122222111221122212221112111211211122221211112111212221121222222121111111111111111111111111", "positions_angstrom": [[7.958, 3.794, 7.593], [6.36, 8.778, 9.975], [5.118, 6.359, 5.293], [9.864, 5.05, 6.042], [2.886, 9.716, 9.49], [0.712, 2.786, 9.596], [2.814, 4.576, 11.015], [5.245, 9.726, 12.099], [9.252, 0.925, 7.744], [0.346, 1.408, 5.611], [4.114, 3.911, 11.873], [6.62, 9.999, 7.607], [1.799, 3.466, 8.555], [5.679, 4.941, 7.382], [5.818, 0.955, 5.434], [1.269, 9.005, 13.673], [1.825, 1.175, 6.289], [6.619, 9.007, 11.579], [1.164, 7.209, 6.5], [4.845, 2.131, 5.984], [5.746, 4.946, 5.749], [6.54, 3.382, 9.617], [8.769, 3.021, 11.103], [1.703, 10.051, 6.294], [0.819, 1.338, 10.328], [10.096, 3.774, 19.758], [7.61, 6.218, 11.667], [6.502, 5.026, 11.732], [5.318, 7.782, 7.622], [0.31, 5.913, 7.074], [3.46, 8.271, 5.948], [1.632, 3.969, 11.882], [8.858, 8.914, 8.773], [5.643, 9.071, 8.556], [2.792, 8.715, 10.75], [2.117, 8.838, 8.373], [7.311, 4.863, 5.284], [4.976, 3.59, 5.232], [1.847, 2.175, 7.577], [2.095, 8.552, 6.774], [9.457, 7.482, 9.39], [10.276, 9.604, 13.521], [6.317, 2.326, 11.802], [9.296, 1.217, 6.115], [1.761, 8.558, 15.13], [3.028, 3.942, 9.503], [4.357, 10.012, 8.874], [9.771, 6.56, 8.099], [8.348, 6.655, 10.281], [6.4, 3.652, 8.066], [5.002, 7.804, 6.022], [8.697, 2.614, 5.539], [0.344, 7.586, 10.264], [8.28, 0.032, 5.565], [10.204, 0.238, 9.996], [7.671, 0.918, 9.802], [2.631, 6.173, 10.871], [8.888, 0.071, 9.069], [7.427, 2.364, 10.565], [1.407, 7.727, 12.668], [6.719, 10.214, 5.97], [3.318, 1.574, 5.711], [5.481, 2.404, 7.495], [0.822, 1.538, 11.928], [8.776, 10.293, 13.384], [8.514, 4.124, 6.096], [2.271, 0.651, 9.928], [6.064, 8.851, 5.345], [5.712, 3.743, 12.338], [7.996, 9.788, 11.982], [1.253, 4.799, 7.806], [1.741, 7.52, 11.106], [6.394, 1.915, 21.632], [6.239, 1.745, 18.508], [7.859, 1.913, 23.025], [7.97, 6.816, 18.959], [10.101, 9.04, 17.665], [1.141, 5.416, 21.636], [1.141, 8.92, 21.632], [1.144, 1.919, 21.642], [9.117, 8.929, 21.435], [3.905, 7.169, 23.391], [5.067, 0.494, 19.802], [8.935, 1.374, 13.491], [2.77, 5.626, 15.192], [6.711, 3.661, 23.454], [3.868, 8.93, 21.436], [9.234, 1.727, 19.208], [2.995, 5.778, 17.983], [3.903, 3.667, 23.402], [5.281, 7.164, 21.926], [7.864, 5.412, 23.024], [6.84, 6.022, 14.868], [1.466, 7.168, 23.444], [9.119, 1.916, 21.443], [5.275, 0.166, 21.924], [4.178, 5.112, 19.324], [10.464, 0.272, 19.827], [0.288, 7.168, 19.771], [10.525, 0.168, 21.927], [7.57, 3.167, 19.246], [2.566, 7.27, 16.435], [0.814, 9.029, 19.138], [6.716, 7.163, 23.45], [6.168, 7.252, 18.058], [4.051, 9.228, 19.29], [7.864, 8.917, 23.021], [3.348, 1.931, 19.408], [7.749, 9.746, 14.526], [2.501, 0.087, 19.437], [2.613, 5.416, 23.021], [6.391, 8.915, 21.636], [2.612, 1.917, 23.03], [9.151, 3.667, 23.398], [2.567, 8.449, 18.19], [1.459, 0.166, 23.454], [7.706, 0.57, 19.021], [0.785, 6.627, 17.108], [9.241, 2.191, 17.237], [4.71, 7.178, 16.505], [9.15, 0.165, 23.4], [7.49, 7.992, 16.726], [4.91, 7.2, 19.759], [6.405, 9.429, 15.893], [6.708, 0.166, 23.45], [8.994, 4.991, 17.521], [3.901, 0.168, 23.398], [1.463, 3.67, 23.456], [10.528, 7.168, 21.922], [8.365, 4.929, 19.503], [5.284, 2.231, 15.453], [10.527, 3.665, 21.93], [5.738, 5.274, 18.012], [9.118, 5.418, 21.438], [9.155, 7.17, 23.392], [3.871, 5.413, 21.438], [2.612, 8.92, 23.02], [3.868, 1.92, 21.444], [5.276, 3.662, 21.93], [2.544, 3.746, 19.523], [6.392, 5.411, 21.639], [9.378, 7.282, 17.189], [5.469, 9.179, 17.926], [6.337, 0.819, 16.495], [3.776, 3.419, 15.77], [1.412, 3.024, 14.314], [4.752, 9.172, 14.824], [4.372, 1.262, 13.888], [1.041, 5.042, 18.561], [9.94, 3.055, 12.824], [8.472, 5.831, 14.437], [5.076, 3.314, 19.788], [2.587, 2.23, 12.832], [6.788, 7.513, 12.199], [9.026, 4.116, 14.839], [4.339, 1.87, 17.678], [6.763, 3.375, 16.441], [8.559, 3.568, 16.47], [8.8, 5.739, 12.705], [2.096, 4.016, 15.583], [9.496, 6.944, 15.22], [2.46, 10.139, 13.184], [5.141, 5.265, 15.742], [5.68, 3.642, 13.962], [4.216, 10.041, 13.461], [1.124, 3.753, 16.947]]}, "run_times": ["melt and quench of 2 cells with the learned potential PET-MAD, 64 runs (166 atoms): 2,081 to 5,269 s each on 4 vCPUs (AMD EPYC, Intel Xeon).", "r²SCAN relaxation, 128 runs (166 atoms): 111 to 739 s each on 16 vCPUs (AMD EPYC, Intel Xeon).", "HSE06 single point, 4 runs (166 atoms): 415 to 2,049 s each on 16 vCPUs (AMD EPYC, Intel Xeon)."]}